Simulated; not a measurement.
{"formula": "SrCa2IrO6", "space_group": "P2_1/c", "property": "effective masses", "method": {"name": "r²SCAN without spin–orbit coupling or phonons, as the bare bands' conductivity masses, averaged over each edge's carriers at 300 K", "program": "The DFT code and BoltzTraP2 26.3.1"}, "notes": ["A carrier's mass is the harmonic mean over directions.", "The distance to the next band is the least at one k-point, among the states within 0.1 eV of the edge.", "Spin–orbit coupling on its heavy atoms can change the masses markedly.", "The moments are held in their order, which a real crystal may have lost at 300 K. Another order, even of nearly the same energy, can halve or double a heavy mass.", "Values are capped at 50 mₑ. A heavier mass is only rough, and the interpolation's noise can make it far too light.", "The remaining notes are on the crystal's structure and ground state.", "With spin–orbit coupling a gap in r²SCAN is usually too narrow, so it needn't be nearer the real one than the gap without.", "The magnetic orders were compared without spin–orbit coupling, which is strong on Ir, and can change which is lowest.", "r²SCAN can choose the wrong magnetic order, or give one to a crystal that really has none."], "caution": "Some of these results are doubtful; see the notes after them.", "structure": {"cell": {"a": 5.574, "b": 6.012, "c": 9.799, "beta": 123.74}, "sites": [["Sr", "2a", 0, 0, 0], ["Ca", "4e", 0.2175, 0.0495, 0.7293], ["Ir", "2d", 0.5, 0, 0.5], ["O", "4e", 0.1735, 0.1617, 0.4637], ["O", "4e", 0.2518, 0.7393, 0.4052], ["O", "4e", 0.4095, 0.0891, 0.2856]], "relaxed_in": "r²SCAN", "starting_structure": "a calculated one from the Alexandria database"}, "values": {"electron_mass_mₑ": 6.6, "electron_masses_by_direction_mₑ": {"along c": 4.2, "along b": 5.0, "normal to the bc plane": "over 50"}, "electron_density_of_states_mass_mₑ": 7.1, "effective_density_of_conduction_states_at_300_K_per_cm3": 4.7e+20, "distance_to_the_next_conduction_band_of_its_spin_eV": 0.0, "hole_mass_mₑ": 6.1, "hole_masses_by_direction_mₑ": {"at 7° from c": 4.3, "along b": 5.6, "at 7° from the normal to the bc plane": 12}, "hole_density_of_states_mass_mₑ": 5.0, "effective_density_of_valence_states_at_300_K_per_cm3": 2.8e+20, "distance_to_the_next_valence_band_of_its_spin_eV": 0.0}, "ground_state": {"method": "r²SCAN", "program": "dft", "energy_above_hull_meV_per_atom": 72, "magnetic_order": "antiferromagnetic"}, "notes_on_the_results": {"notes": ["Electrons: 4.22 mₑ along c, 4.96 along b and 57 normal to the bc plane, with a harmonic mean of 6.57. Their density-of-states mass, with all bands and valleys, is 7.08 mₑ. At the edge's own wavevector, the next band of its spin lies 0.04 eV higher. Among the states within 0.1 eV of the edge, that vertical distance falls to zero.", "The gap of these bands, 1.01 eV, is well under HSE06's, 2.21, so their edges may be other states than the real ones, or have other shapes.", "The magnetic cell is twice as large as the crystal's primitive cell. That folds the bands, so the next band can be the same one, brought from another wavevector.", "The remaining notes are on the crystal's structure and ground state.", "The ground state's band edges weren't searched for again with spin–orbit coupling, so its gap with that may be too wide.", "Without a U, the gap in r²SCAN of a compound with moments on an open d shell can be several times too narrow."], "on_the_method": {"known_error": "We have no test on magnets or on bands as narrow as its electrons' and holes', whose masses depend strongly on the functional, and whose real carriers often hop as small polarons."}}, "run_times": {"this_property": ["r²SCAN single point with band energies, 6 runs (40 atoms, 72 k-points, spin-polarised): from 31 s (bands at 5 k-points) to 3.5 min (bands at 259 k-points) on 16 vCPUs (AMD EPYC), summing to 12 min.", "BoltzTraP2, band interpolation and Boltzmann transport (40 atoms, 24 bands, 490 irreducible k-points): 23 s on 4 vCPUs (AMD EPYC).", "Together these used 3.3 vCPU-hours."]}}